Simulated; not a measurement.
{"formula": "LiSrBi", "space_group": "Pnma", "property": "dielectric response", "method": {"name": "r²SCAN perturbation theory for the field, and r²SCAN+rVV10 finite displacements for the vibrations, at 0 K", "program": "dft", "known_error": "In our tests against measurements, in r²SCAN, electronic permittivities of main-group and closed-shell compounds were typically 4% too high (65 crystals), and static ones under 20 were 4% off (85, mostly measured at room temperature)."}, "notes": ["In our tests on crystals that have gaps under 1.5 eV and no Pb or Bi, the electronic permittivity was up to 40% off.", "The indices and the reflectance, at normal incidence, hold well below the gap and above the vibrations, and the polarisability is by Clausius and Mossotti's relation. A single permittivity is a mean over directions, and the single index and the reflectance follow from the mean electronic permittivity. The principal indices are listed lowest first, and the birefringence is their spread.", "Tensors have x along a and y in the plane of a and b, and a Born tensor is that of the atom at its site's listed position, with a row for each direction of the field.", "The listed frequencies are harmonic, at Γ and transverse, with each degenerate set given once. Stability away from Γ wasn't calculated.", "The remaining notes are on the crystal's structure and ground state.", "The ground state's two gaps alone don't show whether spin–orbit coupling has inverted the bands.", "Without spin–orbit coupling, the gap in r²SCAN+rVV10 of a compound of Pb, Bi or Po can be far wider than the real one, as it is in PbTe and Bi₂Te₃.", "With spin–orbit coupling a gap in r²SCAN+rVV10 is usually too narrow, unless the bands are inverted, so it needn't be nearer the real one than the gap without."], "caution": "Some of these results are doubtful; see the notes after them.", "values": {"static_permittivity": 17.7, "electronic_permittivity": 9.93, "ionic_permittivity": 7.72, "refractive_index": 3.15, "principal_refractive_indices": [3.13, 3.13, 3.195], "birefringence": 0.065, "reflectance_below_the_gap": 0.269, "electronic_polarisability_Å3_per_formula_unit": 15.3, "static_permittivity_tensor": [[19.1, 0, 0], [0, 16.0, 0], [0, 0, 17.8]], "electronic_permittivity_tensor": [[10.2, 0, 0], [0, 9.8, 0], [0, 0, 9.8]], "born_charges_e": [{"site": "Li", "mean": 0.87, "tensor": [[0.86, 0, 0.12], [0, 0.86, 0], [0.05, 0, 0.87]]}, {"site": "Sr", "mean": 2.29, "tensor": [[2.31, 0, 0.03], [0, 2.31, 0], [0.05, 0, 2.25]]}, {"site": "Bi", "mean": -3.16, "tensor": [[-3.17, 0, 0.05], [0, -3.18, 0], [-0.12, 0, -3.12]]}], "infrared_active_frequencies_cm-1": [64, 74, 87, 98, 100, 106, 135, 213, 234, 317, 321, 322], "permittivity_that_each_adds": [0.36, 0.1, 0.05, 2.11, 2.45, 1.88, 0.0, 0.35, 0.03, 0.17, 0.2, 0.0], "other_optical_frequencies_cm-1": [51, 62, 64, 66, 67, 71, 78, 88, 90, 95, 98, 100, 113, 119, 211, 220, 310, 316, 316, 320, 325], "highest_polar_longitudinal_frequency_cm-1": 331}, "structure": {"cell": {"a": 8.148, "b": 4.894, "c": 8.594}, "sites": [["Li", "4c", 0.1589, 0.25, 0.0753], ["Sr", "4c", 0.0038, 0.25, 0.7077], ["Bi", "4c", 0.276, 0.25, 0.4062]], "relaxed_in": "r²SCAN+rVV10", "starting_structure": "a calculated one from the Materials Project"}, "ground_state": {"method": "r²SCAN+rVV10", "program": "dft", "energy_above_hull_meV_per_atom": 0, "magnetic_order": "none"}, "notes_on_the_results": {"notes": ["The least direct gap is only 0.92 eV in r²SCAN+rVV10, whose gaps are usually too narrow, and spin–orbit coupling is left out, so the electronic permittivity and the figures that follow from it may be far off.", "Of the 7.72 that the ions add to the mean permittivity, 2.45 comes from the vibration at 100 cm⁻¹ (kinetic energy 63% Sr and 35% Bi), 2.11 from that at 98 cm⁻¹ (65% Sr and 34% Bi) and 1.88 from that at 106 cm⁻¹ (70% Sr and 30% Bi). The lowest vibration that adds 0.1 or more is at 64 cm⁻¹ (94% Bi), and adds 0.36. The polar vibrations' mean frequency, weighted by what each adds and taken over inverse squares, is 101 cm⁻¹.", "The lowest optical vibration's kinetic energy is 79% Bi and 18% Sr, and the highest one's 97% Li.", "Spin–orbit coupling more than halves the gap in r²SCAN+rVV10, so these values, which leave it out, may be far off.", "The structure's symmetry forbids piezoelectricity.", "The remaining notes are on the crystal's structure and ground state.", "Only estimates put some other structures of this formula higher, so one may still be lower. They rest partly on a stored DFT result in the DFT code's r²SCAN, shifted by a fit to the scale of the DFT code's r²SCAN+rVV10, and partly on a structure that a learned potential relaxed, and DFT didn't."]}, "run_times": {"this_property": ["r²SCAN+rVV10 finite-difference Γ-point phonons with their ground state (12 atoms, 72 k-points): 72 s on 16 vCPUs (AMD EPYC).", "r²SCAN DFPT permittivity and Born charges with their ground state (12 atoms, 72 k-points, 270-point k-mesh for the density and further k-points of its own for the field's response): 76 s on 16 vCPUs (AMD EPYC).", "Together these used 39 vCPU-minutes."]}}